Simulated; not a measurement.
{"formula": "CrVSe4", "space_group": "P2/m", "property": "magnetic moments under pressure", "method": {"name": "r²SCAN+rVV10, from cells of slightly less and more volume with the shape and atoms relaxed, at 0 K", "program": "dft", "known_error": "In our tests of r²SCAN on three strongly magnetic metals, the net moment's fall with pressure was within 12% of the measured one in two of them, but three times too small in YFe₂, and in 29 crystals whose d ln m/d ln V was 1 or more, another meta-GGA found no magnetic order in half, and typically differed by a factor of two in the rest."}, "notes": ["Its molecules, chains or layers are only weakly bound to one another, so the modulus, and any slope per GPa, is rough.", "The remaining notes are on the crystal's structure and ground state.", "r²SCAN+rVV10 can give a metal moments that are too large, or that the real one lacks, and can choose the wrong order."], "caution": "The crystal's structure or ground state is in some doubt; see the notes after the results.", "values": {"log_moment_slope_with_log_volume": 0.26, "hydrostatic_bulk_modulus_GPa": 31.9}, "structure": {"cell": {"a": 5.874, "b": 3.364, "c": 6.626, "beta": 106.9}, "sites": [["Cr", "1a", 0, 0, 0], ["V", "1e", 0.5, 0.5, 0], ["Se", "2m", 0.2515, 0, 0.7567], ["Se", "2n", 0.2486, 0.5, 0.2435]], "relaxed_in": "r²SCAN+rVV10", "starting_structure": "a calculated one from the Alexandria database"}, "ground_state": {"method": "r²SCAN+rVV10", "program": "dft", "energy_above_hull_meV_per_atom": 46, "magnetic_order": "antiferromagnetic"}, "notes_on_the_results": {"notes": ["With 2% less and more volume (steps of 0.02 in ln V), and the shape and atoms relaxed, in the same magnetic order, the pressure changes by +0.71 and −0.57 GPa, which is a bulk modulus of 31.9 GPa. Each 1% of volume changes a by 0.18%, b by 0.17% and c by 0.61%, and the angles too.", "The integral of the spin density's size, which is 0.70 μB per atom, changes by −0.58% when squeezed and by +0.48% when stretched, so d ln m/d ln V is 0.26.", "The remaining notes are on the crystal's structure and ground state.", "In its magnetic order, a distortion strains the crystal by up to 0.6%, which is averaged out in the structure that is given.", "The ground state's bands, in r²SCAN+rVV10, touch or overlap only slightly, and that functional can close a real gap."]}, "run_times": {"this_property": ["r²SCAN+rVV10 relaxation in a fixed cell, 11 runs (12 atoms, 378 k-points, spin-polarised): from 46 s (1 step) to 2.0 min (4 steps) on 16 vCPUs (Intel Xeon), summing to 15 min."]}}